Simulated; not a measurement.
{"formula": "Pd2GaAl2", "space_group": "P-3m1", "property": "electric field gradients and quadrupole couplings", "method": {"name": "r²SCAN", "program": "our DFT code", "known_error": "In our tests on 74 crystals, 83 quadrupole couplings of various elements lay typically 10% from the measured ones, and within 25% four times in five, though small ones can be far off."}, "notes": ["The gradients are for atoms at rest. Vzz is the tensor's principal value of largest size. A coupling is the size of eQVzz/h, for the isotope's tabulated quadrupole moment Q (Stone, IAEA, INDC(NDS)-0833, 2021).", "The gradient at Pd is what is left of large parts that cancel. In our repeats of gradients over 0.3 × 10²¹ V/m² that passed our other checks, our DFT code's and VASP's sizes differed by over a quarter at 3 of 36 sites of Pd and 12 of 55 of Pt."], "caution": "Some of these results are doubtful; see the notes after them.", "structure": {"cell": {"a": 4.218, "c": 5.185}, "sites": [["Pd", "2d", "1/3", "2/3", 0.161], ["Ga", "1a", 0, 0, 0], ["Al", "2d", "1/3", "2/3", 0.6456]], "relaxed_in": "r²SCAN", "starting_structure": "a calculated one from the Alexandria database"}, "values": {"sites": {"Pd": {"Vzz_1e21_V_per_m2": -1.69, "asymmetry": 0.0, "isotope": "105Pd", "quadrupole_coupling_size_MHz": 26.9, "highest_NQR_line_MHz": 8.08}, "Ga": {"Vzz_1e21_V_per_m2": 12.0, "asymmetry": 0.0, "isotope": "69Ga", "quadrupole_coupling_size_MHz": 49.6, "highest_NQR_line_MHz": 24.8}, "Al": {"Vzz_1e21_V_per_m2": -2.29, "asymmetry": 0.0, "Vzz_axis": "along c (towards a neighbouring Pd)", "isotope": "27Al", "quadrupole_coupling_size_MHz": 8.12, "highest_NQR_line_MHz": 2.43}}}, "ground_state": {"method": "r²SCAN", "program": "our DFT code", "energy_above_hull_meV_per_atom": 33, "magnetic_order": "none"}, "notes_on_the_results": {"notes": ["By Löwdin's projections, Al's p orbital along the axis of Vzz holds 0.82 electrons, and the two across it 0.66 each on average. These counts move charge from anions to cations, so they compare only between sites with like neighbours, and to about 0.03 electron. In our tests an imbalance of under 0.2 electron followed the gradient poorly.", "At Pd and Ga, a coarser mesh of k-points may change the gradient by up to a quarter, or by 0.04 × 10²¹ V/m² where it is small."]}, "run_times": {"this_property": ["Our DFT code, r²SCAN single point with electric field gradients (5 atoms, 5,808 k-points): 10 s on 16 vCPUs (AMD EPYC).", "Our DFT code, r²SCAN single point with electric field gradients (5 atoms, 2,304 k-points): 14 s on 4 vCPUs (AMD EPYC).", "Our DFT code, r²SCAN single point (5 atoms, 1,152 k-points): 13 s on 4 vCPUs (AMD EPYC).", "Together these used 4.5 vCPU-minutes."]}}